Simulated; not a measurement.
{"formula": "BaIn4Ga3", "space_group": "P4/mmm", "property": "Bader charges", "method": {"name": "r²SCAN, with Bader's analysis of the density", "program": "our DFT code", "known_error": "In our tests on over 100 crystals, our DFT code's and VASP's mean charges of an element differed by 0.01 e in the median, and by about 0.3 e at most, in perchlorates, where our DFT code's match a calculation with all the electrons."}, "notes": ["A Bader charge is not an oxidation state: in a salt it's usually smaller, and in an alloy it also counts how the atoms share the space.", "Our own script averages the atoms' charges, and gives any maximum of the density on a bond between two like atoms of a non-metal or metalloid to those atoms.", "Electrons between the atoms, as in an electride, count as an atom's unless the density has a maximum there."], "values": {"mean_charges_e": {"Ba": 1.23, "In": -0.01, "Ga": -0.4}, "mean_basin_volumes_Å3": {"Ba": 28.2, "In": 26.6, "Ga": 23.4}}, "structure": {"cell": {"a": 4.957, "c": 8.337}, "sites": [["Ba", "1a", 0, 0, 0], ["In", "4i", 0, 0.5, 0.3196], ["Ga", "1b", 0, 0, 0.5], ["Ga", "2h", 0.5, 0.5, 0.1518]], "relaxed_in": "r²SCAN", "starting_structure": "a calculated one from the Alexandria database"}, "ground_state": {"method": "r²SCAN", "program": "our DFT code", "energy_above_hull_meV_per_atom": 4, "magnetic_order": "none"}, "run_times": {"this_property": ["Our DFT code, r²SCAN single point with Bader charges (8 atoms, 392 k-points): 20 s on 4 vCPUs (AMD EPYC)."]}}